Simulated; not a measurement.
{"formula": "TaS2", "space_group": "P6_3/mmc", "property": "shifts of the vibrations at Γ with pressure", "method": {"name": "harmonic modes at Γ, from force constants by displacements in r²SCAN+rVV10, in cells with 2% less and more volume, with the shape and atoms relaxed, in the same magnetic order", "program": "The DFT code, with our own scripts for the modes and their slopes", "known_error": "In our only test on a metal, Sb, the slope was nearly twice the measured one, while in 14 insulators without moments, half of 62 measured slopes, all under 10 cm⁻¹ per GPa, were met within 0.4."}, "notes": ["A Grüneisen parameter is −d ln ν/d ln V, and a slope is that times the frequency over the bulk modulus, both at zero pressure and 0 K.", "Under 50 cm⁻¹ neither a Grüneisen parameter nor a slope counts as a value, since a small error in the forces can change them much.", "In our tests, two codes' Grüneisen parameters differed by up to 0.15 for lines above 170 cm⁻¹, and mostly by up to 0.4 for those from 90 to 150, and none under 90 was compared. For a line near 90 cm⁻¹ that pressure softens fast, they were −5.9 and −4.4.", "In our tests on 20 non-magnetic metals in r²SCAN, 1.5 times the k-points along each axis changed the highest line's Grüneisen parameter by 3% or less in 18, and by 10 and 14% in the other two.", "The magnetic order lowers the symmetry, and so splits some lines. Their means are given.", "The k-points can move a metal's low modes far: in our tests a denser mesh raised one by half in one metal, and made a large imaginary one real in another.", "Wavevectors q are in the reciprocal axes of the conventional cell.", "The values leave out spin–orbit coupling.", "The remaining notes are on the crystal's structure and ground state.", "r²SCAN+rVV10 can give a metal moments that are too large, or that the real one lacks, and can choose the wrong order."], "caution": "Some of these results are doubtful; see the notes after them.", "values": {"highest_mode_slope_cm-1_per_GPa": 4.0, "highest_mode_gruneisen_parameter": 0.39, "least_gruneisen_parameter_of_modes_from_50_cm-1": 0.22, "modes": [{"frequency_cm-1": 19, "symmetry": "E2u", "allowed_in": "neither Raman nor infrared", "gruneisen_parameter": null, "slope_cm-1_per_GPa": null, "kinetic_energy_and_motion": "Ta 74%, S 26%"}, {"frequency_cm-1": 19, "symmetry": "E2g", "allowed_in": "Raman", "gruneisen_parameter": null, "slope_cm-1_per_GPa": null, "kinetic_energy_and_motion": "Ta 74%, S 26%"}, {"frequency_cm-1": 27, "symmetry": "E1u", "allowed_in": "infrared", "gruneisen_parameter": null, "slope_cm-1_per_GPa": null, "kinetic_energy_and_motion": "Ta 75%, S 25%"}, {"frequency_cm-1": 32, "symmetry": "B2u", "allowed_in": "neither Raman nor infrared", "gruneisen_parameter": null, "slope_cm-1_per_GPa": null, "kinetic_energy_and_motion": "Ta 75%, S 25%"}, {"frequency_cm-1": 33, "symmetry": "B1g", "allowed_in": "neither Raman nor infrared", "gruneisen_parameter": null, "slope_cm-1_per_GPa": null, "kinetic_energy_and_motion": "Ta 75%, S 25%"}, {"frequency_cm-1": 46, "symmetry": "A2u", "allowed_in": "infrared", "gruneisen_parameter": null, "slope_cm-1_per_GPa": null, "kinetic_energy_and_motion": "Ta 76%, S 24%"}, {"frequency_cm-1": 224, "symmetry": "E1u", "allowed_in": "infrared", "gruneisen_parameter": 0.44, "slope_cm-1_per_GPa": 2.6, "kinetic_energy_and_motion": "S 74%, Ta 26%; stretches Ta–S"}, {"frequency_cm-1": 224, "symmetry": "E2u", "allowed_in": "neither Raman nor infrared", "gruneisen_parameter": 0.44, "slope_cm-1_per_GPa": 2.6, "kinetic_energy_and_motion": "S 74%, Ta 26%; stretches Ta–S"}, {"frequency_cm-1": 236, "symmetry": "E1g", "allowed_in": "Raman", "gruneisen_parameter": 0.62, "slope_cm-1_per_GPa": 3.8, "kinetic_energy_and_motion": "S 100%"}, {"frequency_cm-1": 236, "symmetry": "E2u", "allowed_in": "neither Raman nor infrared", "gruneisen_parameter": 0.62, "slope_cm-1_per_GPa": 3.9, "kinetic_energy_and_motion": "S 100%"}, {"frequency_cm-1": 272, "symmetry": "E2g", "allowed_in": "Raman", "gruneisen_parameter": 0.26, "slope_cm-1_per_GPa": 1.9, "kinetic_energy_and_motion": "S 100%"}, {"frequency_cm-1": 272, "symmetry": "E1g", "allowed_in": "Raman", "gruneisen_parameter": 0.27, "slope_cm-1_per_GPa": 1.9, "kinetic_energy_and_motion": "S 100%"}, {"frequency_cm-1": 302, "symmetry": "E1u", "allowed_in": "infrared", "gruneisen_parameter": 0.36, "slope_cm-1_per_GPa": 2.9, "kinetic_energy_and_motion": "S 74%, Ta 26%; stretches Ta–S"}, {"frequency_cm-1": 302, "symmetry": "E2g", "allowed_in": "Raman", "gruneisen_parameter": 0.37, "slope_cm-1_per_GPa": 2.9, "kinetic_energy_and_motion": "S 74%, Ta 26%; stretches Ta–S"}, {"frequency_cm-1": 366, "symmetry": "A2u", "allowed_in": "infrared", "gruneisen_parameter": 0.23, "slope_cm-1_per_GPa": 2.2, "kinetic_energy_and_motion": "S 74%, Ta 26%; stretches Ta–S"}, {"frequency_cm-1": 370, "symmetry": "B1g", "allowed_in": "neither Raman nor infrared", "gruneisen_parameter": 0.31, "slope_cm-1_per_GPa": 3.0, "kinetic_energy_and_motion": "S 78%, Ta 22%; stretches Ta–S"}, {"frequency_cm-1": 380, "symmetry": "A1g", "allowed_in": "Raman", "gruneisen_parameter": 0.22, "slope_cm-1_per_GPa": 2.2, "kinetic_energy_and_motion": "S 100%; stretches Ta–S"}, {"frequency_cm-1": 383, "symmetry": "B2u", "allowed_in": "neither Raman nor infrared", "gruneisen_parameter": 0.26, "slope_cm-1_per_GPa": 2.6, "kinetic_energy_and_motion": "S 78%, Ta 22%; stretches Ta–S"}, {"frequency_cm-1": 385, "symmetry": "B1g", "allowed_in": "neither Raman nor infrared", "gruneisen_parameter": 0.43, "slope_cm-1_per_GPa": 4.4, "kinetic_energy_and_motion": "S 97%; stretches Ta–S"}, {"frequency_cm-1": 389, "symmetry": "A2u", "allowed_in": "infrared", "gruneisen_parameter": 0.48, "slope_cm-1_per_GPa": 4.9, "kinetic_energy_and_motion": "S 76%, Ta 24%; stretches Ta–S"}, {"frequency_cm-1": 395, "symmetry": "A1g", "allowed_in": "Raman", "gruneisen_parameter": 0.38, "slope_cm-1_per_GPa": 3.9, "kinetic_energy_and_motion": "S 100%; stretches Ta–S"}, {"frequency_cm-1": 395, "symmetry": "B2u", "allowed_in": "neither Raman nor infrared", "gruneisen_parameter": 0.39, "slope_cm-1_per_GPa": 4.0, "kinetic_energy_and_motion": "S 97%; stretches Ta–S"}], "bulk_modulus_GPa": 38, "percent_change_of_axes_for_1_percent_of_volume": {"a": 0.11, "c": 0.78}}, "structure": {"cell": {"a": 3.344, "c": 23.96}, "sites": [["Ta", "2a", 0, 0, 0], ["Ta", "2b", 0, 0, 0.25], ["S", "4f", "1/3", "2/3", 0.0637], ["S", "4f", "1/3", "2/3", 0.6854]], "relaxed_in": "r²SCAN+rVV10", "starting_structure": "a calculated one from the Materials Cloud three-dimensional crystals database, as copied in the data set Massive Atomic Diversity"}, "ground_state": {"method": "r²SCAN+rVV10", "program": "dft", "energy_above_hull_meV_per_atom": 0, "magnetic_order": "antiferromagnetic", "kind_of_order_is_decided_in_this_method": false}, "notes_on_the_results": {"notes": ["If it's really a metal, free electrons largely hide the infrared lines.", "The lowest frequency is too near zero to tell whether the crystal would distort, since for such a vibration a real one under 20 cm⁻¹ can't be told from an imaginary one.", "Its harmonic spectrum, by frozen waves in a larger cell than the primitive one, has a mode of 61i cm⁻¹ at q = (1/4, 0, 1/2), so the crystal may distort at 0 K, and all of this is for the undistorted structure. r²SCAN can invent an imaginary mode in a magnetic metal: in our test it gave a stable ferromagnet (hcp Co) a large one, in two programs.", "The remaining notes are on the crystal's structure and ground state.", "The magnetic order is undecided, since the states that were compared may fill their orbitals differently."]}, "run_times": {"this_property": ["r²SCAN+rVV10 relaxation in a fixed cell, 6 runs (48 atoms, 120 k-points, spin-polarised): from 2.7 min (4 steps) to 4.0 min (5 steps) on 16 vCPUs (AMD EPYC), summing to 19 min.", "r²SCAN+rVV10 finite-difference Γ-point phonons with their ground state, 3 runs (48 atoms, 120 k-points, spin-polarised): 8.0 to 9.6 h each on 16 vCPUs (AMD EPYC), summing to 26 h.", "Together these used 428 vCPU-hours."]}}